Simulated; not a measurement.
{"formula": "Ti6FeRu5", "space_group": "Immm", "property": "plasma frequency and Fermi velocity", "method": {"name": "r²SCAN", "program": "The DFT code and BoltzTraP2 26.3.1", "known_error": "In our tests on 28 metals, its plasma frequencies missed the measured ones by 13% in the median and were mostly too high, most of all in the magnets Fe and FeSn, at 1.7 and 2.6 times the measured."}, "notes": ["The remaining notes are on the crystal's structure and ground state.", "r²SCAN puts the magnetic metals Cr, Fe and Co too low in energy beside many of their compounds, so one that has been made can seem unstable, most of all where that element is among its competing phases."], "caution": "Some of these results are doubtful; see the notes after them.", "values": {"plasma_frequency_eV": null, "rms_fermi_velocity_1e5_m_per_s": null, "resistivity_times_mean_free_path_1e-16_ohm_m2": null}, "structure": {"cell": {"a": 4.31, "b": 6.1, "c": 12.926}, "sites": [["Ti", "4g", 0, 0.2461, 0], ["Ti", "8l", 0, 0.2521, 0.3351], ["Fe", "2b", 0, 0.5, 0.5], ["Ru", "2c", 0.5, 0.5, 0], ["Ru", "4i", 0, 0, 0.1655], ["Ru", "4j", 0.5, 0, 0.3332]], "relaxed_in": "r²SCAN", "starting_structure": "a calculated one from the Alexandria database"}, "ground_state": {"method": "r²SCAN", "program": "dft", "energy_above_hull_meV_per_atom": 9, "magnetic_order": "none"}, "notes_on_the_results": {"notes": ["The sums over the Fermi surface are at 300 K, without spin–orbit coupling. The plasma frequency is Drude's, unscreened. All electrons are taken to have one mean free path λ, which isn't calculated. Correlations that make electrons heavier are left out. The figures below failed a check, so they are only a guide, and aren't given as values.", "The plasma frequency is 4.06 eV along a, 4.02 along b and 3.83 along c, with a root mean square of 3.97. The root-mean-square velocity is 6.16 × 10⁵ m/s. On their own k-mesh, these sums have 0.23 states per eV and atom at the Fermi level.", "The resistivity times λ is 20.1 × 10⁻¹⁶ Ω m² along b, 20.1 along a and 22.0 along c, with a harmonic mean of 20.7.", "These figures aren't settled: between the two densest k-meshes that were used, the lowest, the middle and the highest plasma frequency differ by 0.24, 0.30 and 0.28 eV, and their root mean square by 7%.", "These figures fail our check of the slopes at some points, where the interpolated ones are about 8% too shallow."]}, "run_times": {"this_property": ["r²SCAN single point with band energies, 28 runs (12 atoms, 243 k-points): from 11 s (bands at 93 k-points) to 37 s (bands at 994 k-points) on 16 vCPUs (AMD EPYC), summing to 13 min.", "BoltzTraP2, band interpolation and Boltzmann transport, 4 runs (12 atoms): from 6 s (7 bands, 93 irreducible k-points) to 20 s (7 bands, 1,331 irreducible k-points) on 4 vCPUs (AMD EPYC), summing to 46 s.", "BoltzTraP2, band interpolation and Boltzmann transport, 2 runs (12 atoms, 8 bands): 89 s (4,232 irreducible k-points) and 12 min (12,926 irreducible k-points) on 32 vCPUs (AMD EPYC).", "Together these used 11 vCPU-hours."]}}